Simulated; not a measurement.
{"formula": "LaMg2CuAu4", "space_group": "R-3m", "property": "optical response and colour of a metal", "method": {"name": "r²SCAN", "program": "dft", "known_error": "In our tests on 21 metals, its reflectance near 633 nm missed the measured one by 4 percentage points in the median, but by 19 to 28 in copper, TiN and AuAl₂, and in an earlier test by 38 in VN."}, "notes": ["The spectrum is that of independent particles, without local fields or spin–orbit coupling. The free electrons' damping isn't calculated, but taken as 0.1 eV. The transitions between bands are smeared by 0.1 eV, and their lifetimes, which would smooth peaks and dips, are left out.", "A reflectance is a flat surface's at normal incidence, and the colour is that of its mirror reflection in daylight. They and ε are means over polarisations. The film is free-standing and has that mean ε, and the sunlight is AM1.5G. The sphere is far smaller than the wavelength, and a value for a range is a mean over photon energy. The dip is the lowest clear local minimum from 390 to 750 nm, and its place is only rough.", "r²SCAN puts the filled d bands of Au too high, so any transitions from them begin too low, in a true metal by some tenths of an eV. r²SCAN misplaces the f levels of La, so the transitions from or to them are unreliable.", "The lowest plasmon is taken as the first energy at which ε₁ rises through zero with an ε₂ under 2, or under 5 if that zero is sharp. The strongest peak of energy loss can lie far higher. Over 8 eV ε₁ often grazes zero, so the plasmon can be many eV wide, and another zero could have counted. Its energy hasn't been tested against measurement."], "structure": {"cell": {"a": 4.516, "c": 26.897}, "sites": [["La", "3a", 0, 0, 0], ["Mg", "6c", 0, 0, 0.2328], ["Cu", "3b", 0, 0, 0.5], ["Au", "6c", 0, 0, 0.1304], ["Au", "6c", 0, 0, 0.4014]], "relaxed_in": "r²SCAN", "starting_structure": "a calculated one from the Alexandria database"}, "values": {"unscreened_plasma_energy_of_free_electrons_eV": 4.95, "least_unscreened_plasma_energy_over_polarisations_eV": 3.65, "polarisation_of_plasmon_and_onset": "across c", "lowest_plasmon_eV": 10.01, "interband_onset_eV": null, "reflectance_percent": {"450 nm": 54, "550 nm": 66, "633 nm": 72, "650 nm": 73}, "permittivity_at_633_nm": {"ε1": -17, "ε2": 17}, "dip_in_reflectance": {"wavelength_nm": 440, "reflectance_percent": 52}, "interband_ε2": {"0.5 eV": 49, "0.75 eV": 27, "1 eV": 33, "1.25 eV": 45, "1.5 eV": 36, "2 eV": 15, "3 eV": 11, "5 eV": 4.6}, "plasmonic_quality_−ε1/ε2_at_633_nm": 0.99, "colour_CIELAB": {"L*": 85, "a*": 0, "b*": 9, "C*": 9}, "sunlight_absorbed_by_an_opaque_piece_percent": 32, "daylight_through_a_10_nm_film_percent": 28, "width_of_hyperbolic_range_eV": 0.0, "absorption_of_a_small_sphere_in_water_um2_per_um3": {"400 to 700 nm": 20, "700 to 1350 nm": 3.7}, "mean_interband_ε2_from_800_to_2500_nm": 36}, "ground_state": {"method": "r²SCAN", "program": "dft", "energy_above_hull_meV_per_atom": 97, "magnetic_order": "none"}, "notes_on_the_results": {"notes": ["The free electrons' plasma energy is 4.95 eV (5.5 across c and 3.7 along c). The plasmon is given for light polarised across c, where the crystal conducts best. That polarisation's ε₁ first rises through zero at 9.10 eV, but with an ε₂ of 2.2 that is too damped to count as a plasmon. With such a loss a zero counts only if its width is under a fifth of its energy, and this one's width is 8.78 eV. The lowest zero that is sharp, or has little loss, is the plasmon at 10.01 eV.", "Up to 8 eV, the mean ε₂ of the transitions between bands has a local peak of 45 at 1.2 eV. For light polarised across c, the ε₂ of the transitions between bands is already over 1 at 0.3 eV, the lowest energy that is looked at, so no onset is given. A clear window, in which it stays under 1 just above the plasmon, is looked for only where the plasmon lies under 5 eV.", "At 633 nm, by axis, ε is −11 + 13i across c and −27 + 24i along c. Depending on the polarisation, it reflects 68% across c and 80% along c, a contrast of 11 points by the unrounded values.", "The absorption of a small sphere of it in water has no strong, clear peak between 0.5 and 5 eV, but rises to 91 μm² per μm³ by 5 eV. The sphere's plasmon needs ε₁ near −3.5 and a small ε₂.", "From 0.61 eV to 1.42 eV, ε₁ is negative for one polarisation and positive for another, and that is the widest of several such stretches. But to count as hyperbolic it has to be larger in size than ε₂ in both, and no such range is 0.05 eV wide. Within that stretch it comes nearest at 0.89 eV, where ε is −22 + 27i across c and 28 + 36i along c."]}, "run_times": {"this_property": ["r²SCAN single point with independent-particle optics (8 atoms, 400 k-points, 123 bands, k·p interpolation between the k-points): 56 s on 4 vCPUs (AMD EPYC)."]}}